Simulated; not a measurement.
{"formula": "TiPd3In", "space_group": "C2/m", "property": "orbital make-up of the electronic states", "method": {"name": "r²SCAN, with Löwdin's projections of the states", "program": "our DFT code", "known_error": "In our tests on 61 crystals, our DFT code and VASP agreed within 0.05 eV on a centre and 1 point on a share nine times in ten, but another choice of orbitals often changes a share by 10 to 60% of itself, and typically moves a centre by 0.1 eV, or by 0.3 for an early metal's d and 0.7 for a metal's p."}, "notes": ["Our DFT code projects the states on free atoms' orbitals, made orthogonal by Löwdin's method, and our own script averages over energy, so counts and shares are approximate.", "A shell's centre is the mean energy of the middle 80% of its filled states, over all its element's atoms, and its marks are the means around their 10% and 90% points. Its count includes its share of the bonds, so a formally empty shell has one too.", "Energies are from the Fermi level, and states are counted down to −12 eV, or −17 for Ti 3d, In 5s and In 5p. A shell may have gaps between its marks, so its centre is a mean and needn't be a level. Weight in a distant band can pull a mark far out, and the centre too.", "Densities of states are of both spins, and are converged to about 5%, except beside narrow peaks and in dips. Those at the Fermi level are averaged over about 0.1 eV, so beside a steep edge they take in its tail.", "The rest of the states lies in shells that aren't named, such as most elements' outer s, or in no orbital, as between the atoms. Most metals' empty p shells aren't projected on, so their neighbours' counts and shares take in part of that weight.", "These states are calculated without spin–orbit coupling, which would split In 5p."], "caution": "The crystal's structure or ground state is in some doubt; see the notes after the results.", "structure": {"cell": {"a": 8.847, "b": 3.841, "c": 9.443, "beta": 92.43}, "sites": [["Ti", "4i", 0.0688, 0, 0.143], ["Pd", "4i", 0.1451, 0, 0.4364], ["Pd", "4i", 0.2528, 0, 0.7624], ["Pd", "4i", 0.3584, 0, 0.0499], ["In", "4i", 0.4397, 0, 0.3507]], "relaxed_in": "r²SCAN", "starting_structure": "a calculated one from the Alexandria database"}, "values": {"filled_shells": {"Ti 3d": {"electrons_per_atom": 2.7, "centre_eV": -2.19, "lower_mark_eV": -4.8, "upper_mark_eV": -0.3}, "Pd 4d": {"electrons_per_atom": 9.3, "centre_eV": -3.27, "lower_mark_eV": -4.9, "upper_mark_eV": -1.6}, "In 5s": {"electrons_per_atom": 1.1, "centre_eV": -6.35, "lower_mark_eV": -8.4, "upper_mark_eV": -1.5}, "In 5p": {"electrons_per_atom": 2.2, "centre_eV": -3.43, "lower_mark_eV": -6.3, "upper_mark_eV": -0.6}}, "states_at_the_fermi_level_per_eV_per_atom": 0.37, "mean_states_per_eV_per_atom_in_ranges_from_the_fermi_level": {"−1.5 to 0 eV": 0.61, "−0.3 to 0 eV": 0.45, "0 to 0.3 eV": 0.35, "0 to 1.5 eV": 0.77}, "shares_at_the_fermi_level_percent": {"Ti 3d": 46, "Pd 4d": 24, "In 5p": 15, "In 5s": 3, "the rest": 12}, "states_at_the_fermi_level_per_eV_per_atom_of_its_element": {"Ti 3d": 0.86, "Pd 4d": 0.15, "In 5s": 0.052, "In 5p": 0.28}}, "ground_state": {"method": "r²SCAN", "program": "our DFT code", "energy_above_hull_meV_per_atom": 24, "magnetic_order": "none"}, "notes_on_the_results": {"notes": ["Within 1.5 eV of the Fermi level the density of states, per eV and atom and averaged over about 0.1 eV, is highest (1.17) at +1.45 eV. Within 1.5 eV of the Fermi level it is lowest (0.35) at +0.15 eV.", "The remaining notes are on the crystal's structure and ground state.", "Another structure of this formula, one from Alexandria in space group C2/c, lies 10 meV per atom below the crystal."]}, "run_times": {"this_property": ["Our DFT code, r²SCAN single point with density of states (10 atoms, 400 k-points, 2,527-point k-mesh for the density of states): 40 s on 16 vCPUs (AMD EPYC)."]}}